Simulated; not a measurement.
{"formula": "MgPd4Al3", "space_group": "P4/mmm", "property": "relaxed structure and formation energy", "method": {"name": "r²SCAN", "program": "dft", "known_error": "On alloys and other crystals with few anions or none in our tests, it missed measured formation enthalpies by 0.05 eV per atom and volumes by 1.5% on average. Its competing phases and elements may have used any of our builds. Put on one zero, their energies agreed within 0.13 meV per atom in nine of ten, but about one magnetic run in fifty ended in another state."}, "notes": ["A learned potential took the relaxation's first steps, and DFT finished it. No distortion of lower symmetry was looked for, except any that an order of spins or orbitals brings, so the crystal may be unstable against one.", "The hull is built from a list of measured and predicted phases of these elements, in the same method. Most of those were relaxed by a learned potential and then loosely by DFT, which in a few left the potential's cell as it was.", "In our tests the cohesive energies of 22 transition metals missed by 0.4 eV per atom on average, and a compound carries its elements' errors in proportion.", "The states at the Fermi level are averaged over about 0.1 eV.", "A label such as Al1 counts that element's sites, in the structure's order.", "The formation energy is relative to hcp Mg, fcc Pd (ferromagnetic in r²SCAN, unlike the real metal; the moments lower that metal by about 10 meV per Pd atom) and fcc Al.", "Our list of phases has no other structure of this formula, so none was compared."], "values": {"formation_energy_eV_per_atom": -0.87, "energy_above_hull_meV_per_atom": 12, "cohesive_energy_eV_per_atom": 4.48, "band_gap_eV": 0.0, "states_at_fermi_level_per_eV_per_atom": 0.32, "unenhanced_sommerfeld_coefficient_mJ_per_K2_per_mol_of_atoms": 0.76, "density_g_per_cm3": 7.59, "volume_Å3_per_atom": 14.53, "magnetic_order": "none", "dimensions_of_bonding": 3, "is_polar": false, "nearest_neighbours_Å": {"Pd–Al": 2.63, "Mg–Pd": 2.7}, "neighbours": {"Mg": "8 Pd at 2.70 Å and 6 Al (4 at 3.06 and 2 at 3.09 Å)", "Pd": "6 Al (4 at 2.63 and 2 at 2.70 Å), 2 Mg at 2.70 Å and 5 Pd (1 at 2.97 and 4 at 3.06 Å)", "Al1": "8 Pd at 2.63 Å, 4 Al at 3.06 Å and 2 Mg at 3.09 Å", "Al2": "8 Pd at 2.70 Å, 4 Mg at 3.06 Å and 2 Al at 3.09 Å", "Al3": "8 Pd at 2.63 Å and 6 Al (4 at 3.06 and 2 at 3.09 Å)"}, "lowest_mixture_of_other_formulas": [{"formula": "PdAl", "space_group": "P2_13", "share_of_atoms": 0.5, "formation_energy_eV_per_atom": -0.926, "structure_is_from": "the Materials Project"}, {"formula": "MgPd2Al", "space_group": "P4/mmm", "share_of_atoms": 0.5, "formation_energy_eV_per_atom": -0.838, "structure_is_from": "Alexandria"}], "energy_above_that_mixture_meV_per_atom": 12}, "structure": {"cell": {"a": 4.334, "c": 6.186}, "sites": [["Mg", "1a", 0, 0, 0], ["Pd", "4i", 0, 0.5, 0.2596], ["Al", "1b", 0, 0, 0.5], ["Al", "1c", 0.5, 0.5, 0], ["Al", "1d", 0.5, 0.5, 0.5]], "relaxed_in": "r²SCAN", "before_relaxation": {"source": "a calculated one from the Alexandria database", "space_group": "P4/mmm", "cell": {"a": 4.337, "c": 6.33}, "sites": [["Mg", "1a", 0, 0, 0], ["Pd", "4i", 0, 0.5, 0.2606], ["Al", "1b", 0, 0, 0.5], ["Al", "1c", 0.5, 0.5, 0], ["Al", "1d", 0.5, 0.5, 0.5]]}}, "notes_on_the_results": {"notes": ["The relaxed crystal is itself among the listed phases, one from Alexandria.", "No lower state came from starting with parallel spins."]}, "run_times": {"relaxation_and_ground_state": ["The learned potential PET-MAD, first guess at the structure, which DFT may not use (8 atoms): 9 s on 4 vCPUs (AMD EPYC).", "r²SCAN single point, 5 runs (8 atoms): from 7 s (256 k-points, light settings) to 14 s (720 k-points) on 4 vCPUs (AMD EPYC), summing to 53 s.", "r²SCAN relaxation (8 atoms, 360 k-points, 7 steps): 22 s on 4 vCPUs (AMD EPYC).", "r²SCAN single point with band energies (8 atoms, 392 k-points, bands at 186 k-points): 17 s on 4 vCPUs (AMD EPYC).", "Together these used 6.7 vCPU-minutes."]}}